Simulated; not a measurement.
{"formula": "NH4NbO(C2O4)2·4H2O", "space_group": "P2_1/m", "property": "effective masses", "method": {"name": "r²SCAN+rVV10 without spin–orbit coupling or phonons, as the bare bands' conductivity masses, averaged over each edge's carriers at 300 K", "program": "The DFT code and BoltzTraP2 26.3.1"}, "notes": ["A carrier's mass is the harmonic mean over directions.", "The distance to the next band is the least at one k-point, among the states within 0.1 eV of the edge.", "Values are capped at 50 mₑ. A heavier mass is only rough, and the interpolation's noise can make it far too light.", "Coordinates of k are in the reciprocal axes of the conventional cell.", "The remaining notes are on the crystal's structure and ground state.", "In a wide-gap oxide of Ti, V, Nb, Ta, Mo or W, the gap in r²SCAN+rVV10 is typically 0 to 15% below the measured edge of absorption, by our tests."], "structure": {"cell": {"a": 6.158, "b": 11.669, "c": 7.785, "beta": 100.98}, "sites": [["N", "2e", 0.0435, 0.25, 0.3588], ["H", "2e", 0.009, 0.25, 0.225], ["H", "2e", 0.9017, 0.25, 0.4095], ["H", "4f", 0.0682, 0.1808, 0.8869], ["H", "4f", 0.1357, 0.1785, 0.4035], ["H", "4f", 0.1728, 0.0333, 0.7214], ["H", "4f", 0.2187, -0.0037, 0.917], ["H", "4f", 0.4989, 0.6827, 0.9144], ["Nb", "2e", 0.6203, 0.25, 0.7764], ["C", "4f", 0.2768, 0.5366, 0.4019], ["C", "4f", 0.34, 0.0045, 0.232], ["O", "2e", 0.3447, 0.25, 0.6878], ["O", "2e", 0.5759, 0.25, 0.0442], ["O", "2e", 0.9897, 0.25, 0.9161], ["O", "4f", 0.1154, 0.0381, 0.83], ["O", "4f", 0.2386, 0.0331, 0.5105], ["O", "4f", 0.2727, 0.6459, 0.4152], ["O", "4f", 0.3605, 0.1066, 0.2039], ["O", "4f", 0.3686, 0.5784, 0.1289]], "relaxed_in": "r²SCAN+rVV10", "starting_structure": "a measured one from the Crystallography Open Database"}, "values": {"electron_mass_mₑ": 14, "electron_masses_by_direction_mₑ": {"at 3° from [101]": 7.5, "along b": 14, "at 11° from [10−1]": "over 50"}, "electron_density_of_states_mass_mₑ": 13, "effective_density_of_conduction_states_at_300_K_per_cm3": 1.2e+21, "conduction_bottom_at": "zone-boundary point k = (0.5, 0, −0.5)", "distance_to_the_next_conduction_band_eV": 0.0, "hole_mass_mₑ": 8.6, "hole_masses_by_direction_mₑ": {"along b": 3.7, "at 14° from c": 16, "at 14° from the normal to the bc plane": "over 50"}, "hole_density_of_states_mass_mₑ": 12, "effective_density_of_valence_states_at_300_K_per_cm3": 1.1e+21, "valence_top_at": "zone-boundary point k = (0.5, 0, 0)", "distance_to_the_next_valence_band_eV": 0.0}, "ground_state": {"method": "r²SCAN+rVV10", "program": "dft", "energy_above_hull_meV_per_atom": 43, "magnetic_order": "none"}, "notes_on_the_results": {"notes": ["Electrons, whose edge lies at the zone-boundary point k = (0.5, 0, −0.5): 7.48 mₑ at 3° from [101], 13.7 along b and 84 at 11° from [10−1], with a harmonic mean of 13.7. Their density-of-states mass, with all bands and valleys, is 13.3 mₑ. At the edge's own wavevector, the next band lies 0.10 eV higher. Among the states within 0.1 eV of the edge, that vertical distance falls to zero.", "Holes, whose edge lies at the zone-boundary point k = (0.5, 0, 0): 3.66 mₑ along b, 16.1 at 14° from c and 79 at 14° from the normal to the bc plane, with a harmonic mean of 8.63. Their density-of-states mass, with all bands and valleys, is 12.5 mₑ. At the edge's own wavevector, the next band lies 0.13 eV lower. Among the states within 0.1 eV of the edge, that vertical distance falls to zero.", "The remaining notes are on the crystal's structure and ground state.", "Its volume ends 5% smaller than in the measured structure from which it began. The calculation leaves out thermal and zero-point expansion."], "on_the_method": {"known_error": "We have no test on crystals of molecules or on bands as narrow as its electrons' and holes', whose masses depend strongly on the functional, and whose real carriers often hop as small polarons."}}, "run_times": {"this_property": ["r²SCAN+rVV10 single point with band energies, 6 runs (62 atoms, 24 k-points): from 10 s (bands at 2 k-points) to 84 s (bands at 320 k-points) on 16 vCPUs (Intel Xeon), summing to 4.7 min.", "BoltzTraP2, band interpolation and Boltzmann transport (62 atoms, 8 bands, 509 irreducible k-points): 6 s on 4 vCPUs (AMD EPYC).", "Together these used 76 vCPU-minutes."]}}